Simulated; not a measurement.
{"formula": "TaNb6Co6", "space_group": "R-3m", "property": "magnetic moments under pressure", "method": {"name": "r²SCAN, from cells of slightly less and more volume with the shape and atoms relaxed, at 0 K", "program": "dft", "known_error": "In our tests of r²SCAN on three strongly magnetic metals, the net moment's fall with pressure was within 12% of the measured one in two of them, but three times too small in YFe₂, and in 29 crystals whose d ln m/d ln V was 1 or more, another meta-GGA found no magnetic order in half, and typically differed by a factor of two in the rest."}, "notes": ["The values leave out spin–orbit coupling.", "The remaining notes are on the crystal's structure and ground state.", "r²SCAN puts the magnetic metals Cr, Fe and Co too low in energy beside many of their compounds, so one that has been made can seem unstable, most of all where that element is among its competing phases.", "r²SCAN can give a metal moments that are too large, or that the real one lacks, and can choose the wrong order."], "caution": "Some of these results are doubtful; see the notes after them.", "structure": {"cell": {"a": 4.973, "c": 26.004}, "sites": [["Ta", "3a", 0, 0, 0], ["Nb", "6c", 0, 0, 0.1656], ["Nb", "6c", 0, 0, 0.3468], ["Nb", "6c", 0, 0, 0.4505], ["Co", "18h", 0.1623, 0.8377, 0.745]], "relaxed_in": "r²SCAN", "starting_structure": "a calculated one from the Open Quantum Materials Database"}, "values": {"log_moment_slope_with_log_volume": 10.4, "hydrostatic_bulk_modulus_GPa": 175}, "ground_state": {"method": "r²SCAN", "program": "dft", "energy_above_hull_meV_per_atom": 34, "magnetic_order": "antiferromagnetic"}, "notes_on_the_results": {"notes": ["With 2% less and more volume (steps of 0.02 in ln V), and the shape and atoms relaxed, in the same magnetic order, the pressure changes by +3.60 and −3.40 GPa, which is a bulk modulus of 175 GPa. Each 1% of volume changes a by 0.33% and c by 0.34%.", "The integral of the spin density's size, which is 0.52 μB per atom, changes by −25.66% when squeezed and by +16.10% when stretched, so d ln m/d ln V is 10.44.", "Its elastic constants didn't settle whether the structure is mechanically stable, and these results are for it with its symmetry kept.", "The remaining notes are on the crystal's structure and ground state.", "In its magnetic order, a distortion strains the crystal by up to 0.4%, which is averaged out in the structure that is given."]}, "run_times": {"this_property": ["r²SCAN relaxation in a fixed cell, 7 runs (26 atoms, 240 k-points, spin-polarised): from 2.2 min to 8.1 min (both of those: 3 steps) on 16 vCPUs, summing to 39 min."]}}